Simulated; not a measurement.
{"material": "5 layers of WS₂, stacked as AbA BaB AcA BaB AbA", "series": ["5 layers of WS₂: the stacking changes"], "method": "Plane-wave PAW DFT in VASP, with static nuclei and a dipole correction, for a free-standing stack. It's relaxed in r²SCAN+rVV10 at 380 eV and 12×12 k-points, and again in each of rev-vdW-DF2, optB86b-vdW and LDA, on that method's own lattice. The lattice is the lone layer's. HSE06-D3(BJ) gives single points on the r²SCAN+rVV10 structures, at 350 eV and 6×6 k-points. Levels are generalised Kohn–Sham ones, on the mesh and the lines of symmetry, or for HSE06 on its mesh and at the main method's edges and valleys. Spin–orbit coupling is left out unless it's named, and starts with spin were tried in r²SCAN+rVV10. Each layer's type of structure is assumed, and it may never have been made in that form. The stacking is chosen, and keeps its threefold symmetry. It needn't be the lowest. The FFT grids are set by hand, so that compared runs share them, and VASP warns wherever one is under its accurate size.", "definitions": "A stacking's letters are its planes' sites from the bottom, with capitals for the anions and a space between layers. Two layers are parallel if the sites run the same way from the first plane of each to its second. The binding energy is against the layers alone on the same lattice, per area of one interface, and a spacing is between the facing planes of atoms. The potential's step is the electrostatic potential in the vacuum above less that below, and so is positive where the dipole points up. An electron's vacuum level is that much higher below than above. The polarisation is the dipole per area, which is ε₀ times the step. The moved electrons are those that cross the middle of a gap as the layers are put together.", "known_errors": ["Against measurements, r²SCAN+rVV10's mean absolute error, as a share of their mean, is 16% for the steps of BN's and four dichalcogenides' parallel stacks of 2 to 6 layers (chiefly Wang et al., arXiv:2108.07659, and Cao et al., arXiv:2407.20303; 14 values, mostly too low; 18% in changes between like cases, with 13 of 16 the right way; mark met); 0.3% for hexagonal layers' lattice constants, against their bulk crystals' (11 values, mostly too high; 2.2% in changes between like cases, with 53 of 53 the right way; mark met); 1.6% for the distances between layers' middles, against their bulk crystals' (13 values, mostly too high; 3.4% in changes between like cases, with 67 of 67 the right way; mark met). The marks are our own, and were set beforehand.", "r²SCAN+rVV10's steps are 10% off measured ones in bilayers and 20% in thicker stacks, for BN and dichalcogenides. It puts MoS₂'s above those of WS₂, MoSe₂ and WSe₂, where the one study of all four puts it lowest.", "The LDA has no long-range dispersion. Its binding energies in an early sample of bilayers differ from r²SCAN+rVV10's by 34% (144 cases, mostly below, and 50% at worst).", "Band edges and gaps weren't checked against measurements. These methods' gaps, HSE06's included, are usually under a free layer's quasiparticle gap."], "layers": [{"layer": "WS₂", "structure": "trigonal prismatic (H)", "r²SCAN+rVV10": {"own_lattice_constant_A": 3.173, "strain_percent": 0.0, "size_of_its_own_step_V": 0.0}}], "each_layer_against_the_one_below": ["antiparallel", "parallel", "parallel", "antiparallel"], "lattice_constant_A": {"r²SCAN+rVV10": 3.173, "rev-vdW-DF2": 3.17, "optB86b-vdW": 3.168, "LDA": 3.131}, "binding_energy_meV_per_A2": {"r²SCAN+rVV10": 22.52, "LDA": 12.38}, "spacings_from_the_bottom_A": {"r²SCAN+rVV10": [3.135, 3.118, 3.118, 3.135], "rev-vdW-DF2": [3.056, 3.05, 3.05, 3.056], "optB86b-vdW": [3.076, 3.067, 3.067, 3.076], "LDA": [2.949, 2.942, 2.942, 2.949]}, "potential's_step_mV": {"r²SCAN+rVV10": 0.0, "rev-vdW-DF2": 0.0, "optB86b-vdW": 0.0, "LDA": 0.0, "HSE06-D3(BJ)": 0.0}, "methods_agree_on_its_sign": "too small to tell", "polarisation_pC_per_m": {"r²SCAN+rVV10": 0.0, "rev-vdW-DF2": 0.0, "optB86b-vdW": 0.0, "LDA": 0.0, "HSE06-D3(BJ)": 0.0}, "rise_of_the_mean_potential_at_the_atoms_from_each_layer_to_the_next_mV": {"r²SCAN+rVV10": [7.2, -54.1, 54.1, -7.2], "rev-vdW-DF2": [8.3, -59.7, 59.7, -8.3], "rev-vdW-DF2 with spin–orbit coupling": [8.3, -58.9, 58.9, -8.3], "optB86b-vdW": [7.3, -56.0, 56.0, -7.3], "LDA": [12.2, -76.7, 76.7, -12.2], "HSE06": [6.4, -48.5, 48.5, -6.4]}, "electrons_moved_up_across_each_gap_1e12_per_cm2": {"r²SCAN+rVV10": [-0.1, 1.7, -1.7, 0.1]}, "gap_eV": {"r²SCAN+rVV10": 1.24, "rev-vdW-DF2": 1.064, "rev-vdW-DF2 with spin–orbit coupling": 0.965, "optB86b-vdW": 1.097, "LDA": 0.938, "HSE06": 1.696}, "valence_and_conduction_edges_against_the_vacuum_above_eV": {"r²SCAN+rVV10": [-5.299, -4.059], "rev-vdW-DF2": [-5.334, -4.27], "rev-vdW-DF2 with spin–orbit coupling": [-5.329, -4.364], "optB86b-vdW": [-5.306, -4.209], "LDA": [-5.247, -4.309], "HSE06": [-5.504, -3.808]}, "their_places": {"r²SCAN+rVV10": ["Γ, with 4%, 24%, 43%, 24% and 4% on the layers from the bottom", "0.53 of the way from Γ to K, with 12%, 26%, 22%, 26% and 12% on the layers from the bottom"], "rev-vdW-DF2 with spin–orbit coupling": ["Γ, with 4%, 24%, 43%, 24% and 4% on the layers from the bottom", "0.53 of the way from Γ to K, with 6%, 30%, 27%, 30% and 6% on the layers from the bottom"], "HSE06": ["Γ, with 4%, 24%, 42%, 24% and 4% on the layers from the bottom", "0.53 of the way from Γ to K, with 12%, 26%, 23%, 26% and 12% on the layers from the bottom"]}, "r²SCAN+rVV10_structure": {"cell_A": [[2.7482, -1.5867, 0.0], [2.7482, 1.5867, 0.0], [0.0, 0.0, 43.0]], "fractional_positions": {"S": "0.0000 0.0000 0.1726; 0.0000 0.0000 0.2454; 0.3333 0.3333 0.3183; 0.3333 0.3333 0.3911; 0.0000 0.0000 0.4636; 0.0000 0.0000 0.5364; 0.3333 0.3333 0.6089; 0.3333 0.3333 0.6817; 0.0000 0.0000 0.7546; 0.0000 0.0000 0.8274", "W": "0.3333 0.3333 0.2090; 0.0000 0.0000 0.3547; 0.6667 0.6667 0.5000; 0.0000 0.0000 0.6453; 0.3333 0.3333 0.7910"}}, "run_times": ["r²SCAN+rVV10 relaxation in VASP, 3 runs (3 atoms): 62 to 98 s each on 8 vCPUs (AMD EPYC).", "r²SCAN+rVV10 relaxation in VASP (15 atoms): 862 s on 16 vCPUs (AMD EPYC).", "r²SCAN+rVV10 single point and bands in VASP (15 atoms): 341 s on 32 vCPUs (AMD EPYC).", "rev-vdW-DF2 relaxation in VASP, 3 runs (3 to 15 atoms): 80 to 327 s each on 8 vCPUs (AMD EPYC).", "rev-vdW-DF2 single point and bands in VASP (15 atoms): 321 s on 16 vCPUs (AMD EPYC).", "rev-vdW-DF2 single point and bands with spin–orbit coupling in VASP (15 atoms): 873 s on 32 vCPUs (AMD EPYC).", "optB86b-vdW relaxation in VASP, 3 runs (3 to 15 atoms): 68 to 693 s each on 8 vCPUs (AMD EPYC).", "optB86b-vdW single point and bands in VASP (15 atoms): 338 s on 16 vCPUs (AMD EPYC).", "LDA relaxation in VASP, 3 runs (3 to 15 atoms): 35 to 653 s each on 8 vCPUs (AMD EPYC).", "LDA single point and bands in VASP (15 atoms): 254 s on 16 vCPUs (AMD EPYC).", "r²SCAN+rVV10 single points with spin in VASP (15 atoms): 860 s on 16 vCPUs (Intel Xeon).", "r²SCAN+rVV10 single points of the layers, together and alone, in VASP (15 atoms): 712 s on 16 vCPUs (AMD EPYC).", "HSE06-D3(BJ) single point in VASP (15 atoms): 1,335 s on 32 vCPUs (Intel Xeon)."]}